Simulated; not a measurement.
{"property": "core-level binding energies and their shifts (XPS)", "surface": "bare C54-TiSi₂(001)", "species": "InMe3 (trimethylindium), adsorbed whole. 1 of its C is bonded to 1 Ti of the surface; 1 of its H is bonded to 1 Ti of the surface; its In is bonded to 2 Si of the surface.", "structure_from": "r²SCAN+rVV10 in our DFT code relaxed it, after a search with a learned potential. It's the lowest structure found in which the adsorbate stays whole, but the search also met a lower product of a reaction. In that functional it lies at -1.76 eV from the clean slab and the free adsorbate.", "series": ["Core levels after adsorption of the compounds MMe3 on bare C54-TiSi₂(001), changing the central atom M", "Core levels after adsorption of InMe3 on bare silicides and aluminides, changing the compound"], "slab": "The slab was cut from the bulk crystal, with 4 atomic layers. The lowest 2 are held at the bulk's places. Here its cell has 32 Ti, 64 Si, In, 3 C and 9 H in all, on 1.57 nm², which makes 0.64 of the added species per nm². This four-layer slab takes a slight (2×1) distortion, which is calculated and not a measured one. The clean face is metastable, as a rearranged form of a slab of 96 atoms lies about 1.1 eV lower in r²SCAN+rVV10.", "definition": "A binding energy is the energy that takes one electron out of that atom's core shell, with the other electrons relaxed and the nuclei held, as in the main line of an X-ray photoelectron spectrum (XPS). It counts from the Fermi level. For a shift from a gas, the clean face's work function is added. A shift is this line less the other, so that a positive one is a higher binding energy. Its initial-state part is the change in the depth of the shell's Kohn–Sham level without a hole, and its final-state part is the rest, which is negative where the hole is better screened. Satellites, multiplets and vibrations are left out.", "method": "Plane-wave PAW DFT in VASP 6.6.1, in r²SCAN, RPBE and PBEsol, all on that one structure, with a cutoff of 450 eV, real-space projectors, Gaussian smearing of 0.15 eV, a Γ-centred 3×3 mesh, and the Coulomb kernel cut off across the vacuum. The PAW files are Ti_sv, Si_GW, In_d, C and H. Each energy is the difference of two self-consistent total energies, with and without the hole (ΔSCF). The hole is spherical and has no spin, and the rest of the core is frozen. The runs have no spin. The electron goes to the Fermi level. Our own classical correction, for a charge and its mirror image with the calculated dipole, takes out the repulsion of the hole's periodic images. Charges are Bader's, from critic2, and count the hole's own. They're only a rough guide to a shift, since a hole makes its atom's basin swell, and the border between two atoms of one element moves easily. So a species' gain of Bader electrons overstates what the hole draws from the slab, most of all where its atom is bonded to the surface. A bond here is a distance within about 0.4 Å of the sum of two covalent radii.", "scale": "The calculation gives only differences, so each functional is made to match one measured line of each element, which no shift depends on: In 3d5/2 at 443.9 eV from the Fermi level in indium (as given by the X-Ray Data Booklet); C 1s at 290.84 eV in CH4 gas (as given by Wang and Chong, 2025); Ti 2p3/2 at 453.8 eV from the Fermi level in titanium (as given by the X-Ray Data Booklet); Si 2p3/2 at 107.1 eV in SiH4 gas (our estimate from the 107.3 eV that Ozaki et al., 2016 give for Si 2p, which we take for the doublet's centre).", "known_errors": "Our lab check was on faces of metals, clean and with atoms or small molecules. r²SCAN missed 19 measured shifts of the substrate's own top atoms by 0.07 eV on average, or 20% of their mean size (RPBE by 0.06 eV and PBEsol by 0.06 eV), and by 0.1 at most, and had the right sign in 15 of the 15 of 0.2 eV or more. It missed 34 binding energies by 0.20 eV on average, or 0.05% (RPBE by 0.26 eV and PBEsol by 0.27 eV), and by 0.7 at most. In a change of those from one species or surface to another it missed by 0.29 eV, or 23% of the changes' mean size. That met our own marks. It had no case like this one, with such a species on this sort of substrate, so these values' errors may be larger. The scale of In and Ti is set in a metallic crystal, and carries over to other materials less well. On such scales r²SCAN's binding energies of gases were off from measurements by -0.1 to +0.1 eV for Sn, -1.2 to -0.3 eV for Ti, -1.1 to -0.3 eV for Cr, +0.3 to +0.4 eV for Fe and +0.2 to +0.9 eV for Co (at most 0.3%), and no other element was tested. A distance between such a line and another element's has that error too, and shifts between like compounds should be surer. On the molecules by which we chose the PAW files, r²SCAN's shifts differed on average from those of all-electron PySCF, whose whole core relaxes, by 0.04 eV for In (2%; 3 molecules; 0.08 eV in the final-state part alone), 0.05 eV for C (1%; 10 molecules; 0.03 eV in the final-state part alone), 0.09 eV for Ti (3%; 3 molecules; 0.10 eV in the final-state part alone) and 0.18 eV for Si (7%; 6 molecules; 0.11 eV in the final-state part alone). In tests on Al, Cu or Ru, a line moved by 0.02 eV on average and 0.07 at most with the holes twice as far apart, at the same coverage (6 holes, in PBEsol); by 0.01 eV on average and 0.02 at most with a finer k-mesh (6 holes, in PBEsol); by 0.04 eV on average and 0.14 at most with a cutoff of 600 eV and exact projectors (6 holes, in r²SCAN). At the top of a tall species the holes' distance moved one by 0.11 eV. No thicker slab of a metal was tested. No shift of a surface species from a free molecule was checked against measurements, and such a one also has the error of the face's vacuum level. The lines are for this coverage, and include the field of the species in the other cells. In three PBEsol tests outside metals, a quarter of the coverage moved a line by 0.14 to 0.37 eV, or 14 to 27% of the species' change to the vacuum level. A line also depends on its structure: bonds 0.02 Å shorter moved one molecule's Hf 4f by 0.22 eV.", "substrate": {"about": "Its own lines are of a hole in a supercell of 108 atoms of the bulk crystal, at the slab's calculated lattice. The scales' crystals have lattices of their own, so even a pure metal's line can differ a little from the one that sets its scale.", "binding_energy_eV": {"Ti 2p3/2": {"r²SCAN": 453.35, "RPBE": 453.39, "PBEsol": 453.36}, "Si 2p3/2": {"r²SCAN": 98.97, "RPBE": 99.08, "PBEsol": 99.16}}, "clean_face's_work_function_eV": {"r²SCAN": 3.76, "RPBE": 3.66, "PBEsol": 3.84}, "work_function_with_the_species_in_r²SCAN_eV": 3.9}, "lines": [{"line": "In 3d5/2", "atom": "In1", "which_is": "In in InMe3, bonded to 3 C, and to 2 Si of the surface", "atoms_like_it_with_itself": 1, "bond_lengths_ang": {"C": [2.19, 2.19, 2.4], "surface Si": [2.84, 2.88]}, "height_over_the_clean_face's_outermost_heavy_atom_ang": 2.5, "binding_energy_eV": {"r²SCAN": 443.83, "RPBE": 443.82, "PBEsol": 443.82}, "shifts": [{"from": "free InMe3's In bonded to 3 C", "eV": {"r²SCAN": -2.91, "RPBE": -2.92, "PBEsol": -2.84}, "initial-state_part_in_r²SCAN_eV": -0.18, "final-state_part_in_r²SCAN_eV": -2.73}], "in_r²SCAN": {"bader_charge_without_and_with_the_hole_e": [0.97, 1.09], "species'_gain_of_bader_electrons_with_the_hole": 0.76, "correction_for_the_hole's_images_already_included_eV": -0.02}}, {"line": "C 1s", "atom": "C2", "which_is": "C in InMe3, bonded to 3 H and In, and to Ti of the surface", "atoms_like_it_with_itself": 1, "bond_lengths_ang": {"H": [1.09, 1.09, 1.11], "In": [2.4], "surface Ti": [2.29]}, "height_over_the_clean_face's_outermost_heavy_atom_ang": 2.4, "binding_energy_eV": {"r²SCAN": 283.57, "RPBE": 283.59, "PBEsol": 283.65}, "shifts": [{"from": "free InMe3's C bonded to 3 H and In", "eV": {"r²SCAN": -2.03, "RPBE": -2.09, "PBEsol": -1.99}, "initial-state_part_in_r²SCAN_eV": 0.43, "final-state_part_in_r²SCAN_eV": -2.46}], "in_r²SCAN": {"bader_charge_without_and_with_the_hole_e": [-0.62, -1.24], "species'_gain_of_bader_electrons_with_the_hole": 0.53, "correction_for_the_hole's_images_already_included_eV": -0.02}}, {"line": "C 1s", "atom": "C3", "which_is": "C in InMe3, bonded to 3 H and In", "atoms_like_it_with_itself": 2, "bond_lengths_ang": {"H": [1.09, 1.09, 1.09], "In": [2.19]}, "height_over_the_clean_face's_outermost_heavy_atom_ang": 3.5, "binding_energy_eV": {"r²SCAN": 283.45, "RPBE": 283.51, "PBEsol": 283.54}, "shifts": [{"from": "free InMe3's C bonded to 3 H and In", "eV": {"r²SCAN": -2.13, "RPBE": -2.16, "PBEsol": -2.09}, "initial-state_part_in_r²SCAN_eV": -0.04, "final-state_part_in_r²SCAN_eV": -2.09}], "in_r²SCAN": {"bader_charge_without_and_with_the_hole_e": [-0.38, -1.21], "species'_gain_of_bader_electrons_with_the_hole": 0.49, "correction_for_the_hole's_images_already_included_eV": -0.07}}, {"line": "Ti 2p3/2", "atom": "Ti4", "which_is": "surface Ti bonded to H and 8 Si, and to C of the species", "atoms_like_it_with_itself": 1, "bond_lengths_ang": {"H": [2.14], "Si": "2.63 to 2.99", "species C": [2.29]}, "height_over_the_clean_face's_outermost_heavy_atom_ang": 0.1, "binding_energy_eV": {"r²SCAN": 454.14, "RPBE": 454.11, "PBEsol": 454.08}, "shifts": [{"from": "the substrate's own line", "eV": {"r²SCAN": 0.79, "RPBE": 0.72, "PBEsol": 0.72}, "initial-state_part_in_r²SCAN_eV": 1.11, "final-state_part_in_r²SCAN_eV": -0.32}], "in_r²SCAN": {"bader_charge_without_and_with_the_hole_e": [1.36, 0.95], "correction_for_the_hole's_images_already_included_eV": 0.0}}, {"line": "Si 2p3/2", "atom": "Si5", "which_is": "surface Si bonded to 4 Ti and Si, and to In of the species", "atoms_like_it_with_itself": 2, "bond_lengths_ang": {"Ti": [2.53, 2.69, 2.76, 2.8], "Si": [2.57], "species In": [2.84]}, "height_over_the_clean_face's_outermost_heavy_atom_ang": 0.0, "binding_energy_eV": {"r²SCAN": 99.17, "RPBE": 99.26, "PBEsol": 99.38}, "shifts": [{"from": "the substrate's own line", "eV": {"r²SCAN": 0.2, "RPBE": 0.18, "PBEsol": 0.23}, "initial-state_part_in_r²SCAN_eV": 0.4, "final-state_part_in_r²SCAN_eV": -0.2}], "in_r²SCAN": {"bader_charge_without_and_with_the_hole_e": [-0.59, -1.05], "correction_for_the_hole's_images_already_included_eV": 0.0}}], "agreement_of_the_functionals": {"shifts_whose_sign_they_agree_on": 5, "shifts_whose_sign_they_disagree_on": 0, "their_mean_span": "0.07 eV, or 5% of the shifts' mean size"}, "clean_face's_top_atoms'_binding_energies_in_r²SCAN_eV": ["Si bonded to 2 Si and 4 Ti, 0.1 Å deep: 99.04", "Ti bonded to 8 Si, 0.1 Å deep: 453.74", "Ti bonded to 10 Si, 2.2 Å deep: 453.35", "Ti bonded to 10 Si, 2.1 Å deep: 453.68", "Si bonded to 2 Si and 5 Ti, 2.2 Å deep: 99.11"], "structure": {"about": "In Å, with z along the outward normal. The atoms with lines are numbered, and the rest of the species and the slab's nearest atoms follow.", "cell_ang": [[12.547, 0.0, 0.0], [-1.763, 12.492, 0.0], [0.0, 0.0, 22.0]], "atoms": ["In1 0.00 0.00 0.00", "C2 -2.31 -0.66 -0.06", "C3 0.86 -1.75 0.99", "Ti4 -1.97 -0.58 -2.32", "Si5 0.78 -1.08 -2.51", "H -2.15 -1.53 0.57", "H -3.23 -0.91 -0.63", "H -2.62 0.18 0.57", "C -0.10 1.94 1.01", "H -0.93 2.50 0.58", "H 0.82 2.50 0.86", "H -0.27 1.81 2.08", "H 0.63 -1.75 2.06", "H 0.42 -2.64 0.53", "H 1.94 -1.78 0.85", "Ti 0.30 0.13 -4.68", "Si 1.13 -2.43 -4.66", "Si -0.11 1.39 -2.52", "Si -2.44 0.68 -4.59", "Si -1.15 -3.07 -2.54", "Ti 2.63 0.87 -2.56", "Si -4.77 0.09 -2.59", "Si -1.51 -1.89 -4.63", "Si 3.41 -1.82 -2.47", "Ti 1.53 -3.73 -2.54", "Si -2.87 2.07 -2.46", "Si -3.71 -2.99 -2.58", "Si 3.02 -0.45 -4.65", "Ti -4.21 -1.43 -4.58", "Ti -0.97 3.99 -2.55"]}, "run_times": ["the ground state of a slab in VASP, in PBEsol and then RPBE and then r²SCAN (109 atoms): 4,066 s on 16 vCPUs (AMD EPYC).", "a core hole of a slab in VASP, in PBEsol and then RPBE and then r²SCAN, 5 runs (109 atoms): 2,800 to 3,793 s each on 16 vCPUs (AMD EPYC, Intel Xeon)."]}